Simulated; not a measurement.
{"formula": "Tb3InN", "space_group": "Pm-3m", "property": "orbital make-up of the electronic states", "method": {"name": "r²SCAN, with Löwdin's projections of the states", "program": "our DFT code", "known_error": "In our tests on 61 crystals, our DFT code and VASP agreed within 0.05 eV on a centre and 1 point on a share nine times in ten, but another choice of orbitals often changes a share by 10 to 60% of itself, and typically moves a centre by 0.1 eV, or by 0.3 for an early metal's d and 0.7 for a metal's p."}, "notes": ["Our DFT code projects the states on free atoms' orbitals, made orthogonal by Löwdin's method, and our own script averages over energy, so counts and shares are approximate.", "A shell's centre is the mean energy of the middle 80% of its filled states, over all its element's atoms, and its marks are the means around their 10% and 90% points. Its count includes its share of the bonds, so a formally empty shell has one too.", "What a shell has below the lowest energy that is counted, as in the 2s bands of N, O and F, is left out, so its count can be short.", "Energies are from the Fermi level, and states are counted down to −12 eV, or −17 for In 5s. A shell may have gaps between its marks, so its centre is a mean and needn't be a level. Weight in a distant band can pull a mark far out, and the centre too.", "Densities of states are of both spins, and are converged to about 5%, except beside narrow peaks and in dips. Those at the Fermi level are averaged over about 0.1 eV, so beside a steep edge they take in its tail.", "The rest of the states lies in shells that aren't named, such as most elements' outer s, or in no orbital, as between the atoms. Most metals' empty p shells aren't projected on, so their neighbours' counts and shares take in part of that weight.", "The d shell of Tb is wide enough to take in part of the neighbours' states, so its weight in the filled states and at the Fermi level can be too high.", "These states are calculated without spin–orbit coupling, which would split In 5p.", "The remaining notes are on the crystal's structure and ground state.", "Tb is calculated as trivalent, with its 4f electrons held in the core, so their moment and levels are left out. Its PAW file is pslibrary's, regenerated with an added f projector that was set by agreement with VASP."], "values": {"filled_shells": {"Tb 5d": {"electrons_per_atom": 1.9, "centre_eV": -2.31, "lower_mark_eV": -5.2, "upper_mark_eV": -0.4}, "In 5s": {"electrons_per_atom": 1.1, "centre_eV": -5.96, "lower_mark_eV": -6.5, "upper_mark_eV": -4.6}, "In 5p": {"electrons_per_atom": 2.5, "centre_eV": -1.8, "lower_mark_eV": -3.2, "upper_mark_eV": -1.1}, "N 2p": {"electrons_per_atom": 4.1, "centre_eV": -3.83, "lower_mark_eV": -5.0, "upper_mark_eV": -2.7}}, "states_at_the_fermi_level_per_eV_per_atom": 0.36, "mean_states_per_eV_per_atom_in_ranges_from_the_fermi_level": {"−1.5 to 0 eV": 0.46, "−0.3 to 0 eV": 0.34, "0 to 0.3 eV": 0.4, "0 to 1.5 eV": 0.73}, "shares_at_the_fermi_level_percent": {"Tb 5d": 94, "N 2p": 2, "In 5p": 1, "the rest": 3}, "states_at_the_fermi_level_per_eV_per_atom_of_its_element": {"Tb 5d": 0.56, "In 5s": 0.001, "In 5p": 0.011, "N 2p": 0.035}}, "structure": {"cell": {"a": 4.825}, "sites": [["Tb", "3c", 0, 0.5, 0.5], ["In", "1a", 0, 0, 0], ["N", "1b", 0.5, 0.5, 0.5]], "relaxed_in": "r²SCAN", "starting_structure": "a measured one from the Crystallography Open Database"}, "ground_state": {"method": "r²SCAN", "program": "our DFT code", "energy_above_hull_meV_per_atom": 0, "magnetic_order_without_4f_moments": "none"}, "notes_on_the_results": {"notes": ["Within 1.5 eV of the Fermi level the density of states, per eV and atom and averaged over about 0.1 eV, is highest (2.22) at the upper end of that range. Within 1.5 eV of the Fermi level it is lowest (0.091) at −0.85 eV."]}, "run_times": {"this_property": ["Our DFT code, r²SCAN single point with density of states (5 atoms, 8×8×8 k-mesh, 14×14×14 k-mesh for the density of states): 15 s on 4 vCPUs (AMD EPYC)."]}}